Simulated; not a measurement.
{"material": "amorphous In₇₂Zn₂₂W₆ oxide", "family": "amorphous oxide semiconductors", "design": {"base": "In", "second": "W", "second_percent": 6, "third": "Zn", "third_percent": 22, "fourth": null, "fourth_percent": 0}, "nominal_atomic_percent": {"In": 29.03, "O": 59.68, "W": 2.42, "Zn": 8.87}, "method": "One cell of this glass, which learned potentials quenched from the melt and DFT then relaxed. One cell's values scatter about the glass's. Springs kept the hot anions from pairing. So fast a quench leaves more disorder than a real glass has, and the composition may really crystallise or unmix. VASP then calculated the cells in r²SCAN+rVV10 at one k-point, without spin. A cell counts as relaxed if no force is over 0.15 eV/Å. A learned potential proposes how the ions follow a strain or a field, and directions in which it slides are pinned. That can leave one cell's modulus a fifth too high. The moduli are Voigt's averages, an upper bound. Neighbours are counted within 1.32 times the cation's usual distance to its three nearest anions, and their means are over the cations. The mean bond length averages each kind of bond's median. The formation energy is from the elements' crystals and molecules, whose runs had their own cutoff and k-meshes, with no correction. The electrons' responses are plain r²SCAN's. ε∞ is from our DFT code, by perturbation theory on a 3×3×3 mesh, with the cells as VASP had relaxed them. The ions' part of κ is VASP's, with Born charges from a finite field at one k-point. The spectrum is VASP's, of independent electrons on a 3×3×3 mesh, with the empty bands raised by HSE06's shift. Tauc's line is fitted where α is 30,000 to 200,000 per cm, and no gap is given where it ends well below the cells' lowest transitions. The index is at 633 nm, from our DFT code's ε∞, with that spectrum's dispersion.", "check_against_measurements": {"summary": "Against measurements on dense films and bulk glasses of oxides and oxynitrides, this method's mean error, and its root-mean-square error in a change, were: density 1% low and 5% (45 cases); Young's modulus 18% low and 21% (29 cases); index 1% high and 3% (34 cases); dielectric constant κ 3% low and 37% (76 cases); Tauc gap 13% low and 23% (31 cases, and 1 with no value). Over amorphous materials of all sorts, they were 1% high and 2% for 50 bond lengths, and 1% high and 13% for 53 coordination numbers. No formation energy or thermal conductivity was compared. Those cases had ε∞ from VASP's finite field at one k-point, so the index and κ with our DFT code's ε∞ haven't been compared with measurements.", "properties": {"density": {"bar": "met", "least_change_taken_as_resolved": "12%"}, "Young's modulus": {"bar": "missed, with an error in a change of 21% (23% among films), against a bar of 11% and 64% for predicting no change", "least_change_taken_as_resolved": "26%"}, "refractive index": {"bar": "missed, with an error in a change of 4.1% among films, against a bar of 3.5% and 19% for predicting no change", "least_change_taken_as_resolved": "7%"}, "dielectric constant κ": {"bar": "missed, with an error in a change of 37% (45% among films), against a bar of 15% and 90% for predicting no change", "least_change_taken_as_resolved": "57%"}, "mean bond length": {"bar": "missed, with an error in a change of 2.7% among films, against a bar of 2% and 22% for predicting no change", "least_change_taken_as_resolved": "4%"}, "mean coordination number": {"bar": "missed, with an error in a change of 13% (15% among films), against a bar of 10% and 69% for predicting no change", "least_change_taken_as_resolved": "17%"}}}, "atoms_in_the_cell": {"In": 28, "O": 60, "W": 3, "Zn": 9}, "density_g_per_cm3": 6.817, "youngs_modulus_gpa": 95.327, "mean_coordination": 5.275, "mean_bond_length_angstrom": 2.108, "formation_energy_ev_per_atom": -1.779, "static_dielectric_constant": 17.378, "refractive_index": 2.21, "tauc_gap_ev": 2.418, "bulk_modulus_gpa": 96.498, "shear_modulus_gpa": 35.694, "electronic_dielectric_constant": 4.577, "hse06_gap_between_levels_at_gamma_ev": 2.32, "failures": [], "structure_from_the_learned_potential": {"cubic_cell_side_angstrom": 10.934, "positions_angstrom": {"In": [[3.902, 3.678, 7.697], [9.984, 3.493, 1.755], [2.14, 2.236, 2.178], [4.625, 0.297, 1.63], [1.433, 5.866, 0.432], [10.552, 0.337, 1.581], [1.698, 4.942, 4.535], [9.528, 4.897, 5.667], [8.085, 1.141, 10.606], [1.722, 9.315, 0.857], [7.53, 5.147, 10.928], [6.246, 5.214, 4.772], [1.21, 5.803, 8.124], [3.282, 8.299, 8.745], [5.231, 2.66, 10.451], [2.514, 10.07, 4.087], [5.593, 9.223, 5.994], [9.401, 7.254, 8.647], [5.967, 9.896, 9.153], [9.755, 1.746, 4.572], [3.716, 6.419, 6.231], [4.531, 4.585, 2.099], [0.608, 2.31, 6.985], [1.447, 2.264, 10.132], [4.119, 2.53, 4.714], [8.681, 8.838, 0.396], [8.81, 10.656, 7.571], [4.305, 7.599, 2.868]], "O": [[6.358, 0.503, 3.0], [8.689, 3.102, 3.454], [5.488, 4.789, 0.113], [0.804, 7.479, 1.559], [10.146, 0.82, 6.334], [6.827, 10.302, 7.212], [10.615, 9.733, 0.049], [8.075, 4.3, 9.168], [8.277, 1.589, 8.555], [10.013, 2.017, 0.176], [4.754, 4.152, 5.843], [8.227, 6.084, 4.567], [5.887, 2.865, 8.38], [7.278, 9.074, 4.557], [10.394, 6.233, 7.011], [7.307, 4.709, 6.646], [8.49, 10.815, 1.358], [5.641, 7.08, 5.92], [1.08, 3.853, 0.928], [1.703, 0.791, 0.736], [1.704, 8.052, 4.138], [6.004, 6.231, 2.837], [7.821, 7.605, 7.389], [2.866, 3.697, 3.401], [8.901, 5.244, 1.503], [4.681, 5.703, 8.171], [4.378, 9.126, 4.366], [4.254, 9.893, 7.644], [7.144, 2.718, 0.665], [8.098, 7.143, 10.328], [0.055, 5.998, 3.684], [5.112, 8.067, 9.692], [5.617, 0.479, 10.651], [10.211, 8.348, 4.983], [3.575, 9.417, 1.853], [1.212, 0.895, 8.498], [0.205, 3.517, 5.197], [5.698, 3.492, 3.503], [2.173, 9.548, 9.836], [3.448, 6.131, 4.193], [9.067, 10.875, 3.726], [1.715, 10.347, 5.937], [4.171, 2.415, 1.335], [0.721, 9.828, 2.742], [7.253, 2.046, 6.014], [9.25, 8.244, 2.525], [0.752, 3.636, 8.666], [8.042, 10.1, 9.67], [0.152, 1.915, 2.882], [10.753, 5.986, 9.779], [2.539, 6.407, 9.686], [6.858, 8.932, 1.797], [2.147, 7.592, 7.132], [2.955, 2.063, 6.505], [10.311, 9.141, 7.954], [9.424, 3.373, 7.138], [3.463, 6.224, 1.331], [3.416, 0.936, 3.46], [2.285, 4.866, 6.602], [3.357, 2.963, 9.553]], "W": [[7.578, 10.067, 3.047], [0.098, 7.829, 3.372], [7.519, 2.978, 7.464]], "Zn": [[8.041, 6.563, 2.675], [9.923, 4.187, 9.101], [4.477, 6.211, 10.196], [6.443, 6.311, 7.653], [8.432, 7.782, 5.591], [7.064, 2.504, 2.604], [2.799, 0.246, 7.306], [0.66, 8.816, 6.408], [0.458, 10.18, 9.219]]}}, "structure_relaxed_by_dft": {"cubic_cell_side_angstrom": 10.899, "positions_angstrom": {"In": [[3.88, 3.67, 7.681], [9.972, 3.497, 1.759], [2.143, 2.206, 2.187], [4.633, 0.282, 1.638], [1.416, 5.848, 0.425], [10.499, 0.327, 1.601], [1.712, 4.929, 4.495], [9.532, 4.87, 5.588], [8.061, 1.148, 10.559], [1.717, 9.289, 0.846], [7.499, 5.108, 0.007], [6.229, 5.208, 4.752], [1.184, 5.78, 8.082], [3.278, 8.237, 8.708], [5.208, 2.644, 10.42], [2.509, 10.028, 4.086], [5.588, 9.196, 5.974], [9.346, 7.213, 8.631], [5.954, 9.857, 9.119], [9.708, 1.752, 4.576], [3.705, 6.391, 6.2], [4.508, 4.576, 2.102], [0.639, 2.28, 6.947], [1.415, 2.255, 10.112], [4.142, 2.504, 4.708], [8.635, 8.806, 0.39], [8.775, 10.618, 7.541], [4.327, 7.593, 2.838]], "O": [[6.343, 0.523, 3.022], [8.673, 3.138, 3.468], [5.458, 4.757, 0.123], [0.766, 7.449, 1.549], [10.118, 0.795, 6.317], [6.788, 10.32, 7.178], [10.572, 9.697, 0.058], [8.036, 4.298, 9.125], [8.268, 1.602, 8.518], [9.994, 2.022, 0.168], [4.729, 4.15, 5.824], [8.2, 6.074, 4.556], [5.855, 2.844, 8.352], [7.288, 9.062, 4.564], [10.325, 6.216, 6.972], [7.25, 4.71, 6.642], [8.437, 10.778, 1.342], [5.627, 7.065, 5.889], [1.092, 3.838, 0.938], [1.694, 0.766, 0.741], [1.725, 7.998, 4.102], [6.005, 6.221, 2.804], [7.762, 7.631, 7.401], [2.882, 3.671, 3.392], [8.887, 5.233, 1.499], [4.642, 5.695, 8.152], [4.394, 9.127, 4.329], [4.244, 9.837, 7.624], [7.14, 2.73, 0.666], [8.048, 7.103, 10.314], [0.034, 5.96, 3.688], [5.109, 8.031, 9.671], [5.618, 0.476, 10.618], [10.187, 8.335, 4.969], [3.572, 9.378, 1.83], [1.206, 0.885, 8.483], [0.24, 3.479, 5.159], [5.692, 3.489, 3.495], [2.155, 9.483, 9.784], [3.472, 6.112, 4.149], [9.072, 10.865, 3.682], [1.711, 10.315, 5.93], [4.167, 2.387, 1.339], [0.72, 9.784, 2.75], [7.218, 2.058, 5.956], [9.201, 8.249, 2.516], [0.753, 3.62, 8.619], [8.025, 10.066, 9.626], [0.15, 1.912, 2.877], [10.7, 5.958, 9.745], [2.513, 6.38, 9.645], [6.786, 8.924, 1.801], [2.124, 7.559, 7.093], [2.958, 2.041, 6.492], [10.258, 9.095, 7.933], [9.389, 3.366, 7.071], [3.447, 6.219, 1.317], [3.421, 0.92, 3.468], [2.263, 4.847, 6.564], [3.328, 2.955, 9.538]], "W": [[7.56, 10.041, 3.042], [0.097, 7.811, 3.362], [7.486, 2.986, 7.422]], "Zn": [[8.025, 6.555, 2.663], [9.882, 4.145, 9.049], [4.449, 6.192, 10.203], [6.407, 6.302, 7.656], [8.417, 7.752, 5.608], [7.058, 2.5, 2.608], [2.802, 0.23, 7.314], [0.651, 8.797, 6.413], [0.439, 10.141, 9.192]]}}, "run_times": ["r²SCAN response to a field in our DFT code, 4 runs (98 to 101 atoms): 32 to 35 s each on one H100."]}